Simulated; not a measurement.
{"formula": "RbH2PO3", "space_group": "P2_1/c", "property": "point defect", "of": {"defect": "H vacancy", "site": ["H", "4e", 0.2357, 0.1505, 0.6931]}, "method": {"name": "r²SCAN supercell at one k-point, searched from several starting structures in PBEsol, corrected for its size, and set against HSE06's band edges", "program": "VASP 6.6.1, with our DFT code for the band edges and the permittivity, and pydefect 0.10.1 for the correction"}, "notes": ["The remaining notes are on the crystal's structure and ground state.", "The gap in r²SCAN is typically 20 to 30% too narrow, by our tests."], "caution": "Some of these results are doubtful; see the notes after them.", "values": {"stable_charges": null, "transition_levels": null, "formation_energy_with_fermi_level_at_valence_band_top_eV": null, "formation_energy_with_fermi_level_in_mid_gap_eV": null}, "structure": {"cell": {"a": 7.547, "b": 8.695, "c": 12.535, "beta": 102.59}, "sites": [["Rb", "4e", 0.0531, 0.0192, 0.2305], ["Rb", "4e", 0.3992, 0.2408, 0.4875], ["H", "4e", 0.1945, 0.5906, 0.0187], ["H", "4e", 0.2676, 0.5916, 0.5487], ["H", "4e", 0.2357, 0.1505, 0.6931], ["H", "4e", 0.3704, 0.6384, 0.2444], ["P", "4e", 0.0719, 0.715, 0.0027], ["P", "4e", 0.4738, 0.5022, 0.2529], ["O", "4e", -0.0008, 0.7368, 0.1036], ["O", "4e", 0.062, 0.1891, 0.604], ["O", "4e", 0.1943, 0.6436, 0.4815], ["O", "4e", 0.3297, 0.1291, 0.7612], ["O", "4e", 0.395, 0.0052, 0.1374], ["O", "4e", 0.4497, 0.5149, 0.847]], "relaxed_in": "r²SCAN", "starting_structure": "a measured one from the Crystallography Open Database"}, "ground_state": {"method": "r²SCAN", "program": "our DFT code", "energy_above_hull_meV_per_atom": 4, "magnetic_order": "none"}, "notes_on_the_results": {"notes": ["Charges from +3 to −1 were calculated, in a supercell of 112 atoms whose images lie 11.5 Å apart. There, at one mean-value k-point, away from Γ, VASP relaxed twelve defect structures with PBEsol, and then, with r²SCAN, the best at each charge that the defect held. A relaxation stops, often at its first step in the second functional, once it is predicted to gain under 4 meV more in the first or 8 meV in the second, and that gain is counted. One that runs out of steps may have up to 50 meV left. The size correction (after Kumagai and Oba) uses a static permittivity of 4.7 to 5.6 by axis. Of three sites it is on the one that is lowest at a charge of −1, by 0.16 and 0.77 eV in PBEsol. Its other charges were started only there, and on another site its levels may differ. Of the four sites that H has, only three were calculated.", "The band edges are HSE06's, by our DFT code, 8.1 eV apart. Aligned by the mean electrostatic potential, HSE06's valence-band top lies 0.77 eV below r²SCAN's, and its conduction-band bottom 0.25 eV above r²SCAN's, whose gap is 7.08 eV with the supercell's settings. Unless it is said below, a deep level stays put while those edges move, so its depth changes by that edge's shift.", "The defect's levels aren't settled, since at a charge of +3 and +2 a run didn't finish or didn't settle.", "The study goes on without counting those runs of the defect, so none of the numbers below is settled. That leaves no calculated state at a charge of +3 and +2, though one there may be stable. It may lie far lower, so any formation energy below may be far too high, and any charge beyond those that were calculated is a guess. As the Fermi level rises through the gap, the defect's charge goes from +1 to 0, then −1. (+1/0) lies 0.33 eV above the valence-band top and 7.77 eV below the conduction-band bottom. (0/−1) lies 1.89 eV above the valence-band top and 6.21 eV below the conduction-band bottom. But one of the defect's orbitals is on the border between those that move with their band edge and those that don't, which leaves its donor level (between 7.77 and 8.10 eV below the conduction-band bottom) unsettled. A missing state could only deepen the acceptor level.", "At a charge of −1, its nearest O (at first 1.00 Å away) moves about 0.3 Å outwards. At a charge of 0, with one unpaired electron and 88% of the atoms' spin on three O, its nearest O (at first 1.00 Å away) moves about 0.25 Å outwards. At a charge of +1, its nearest O (at first 1.00 Å away) moves about 0.2 Å outwards.", "Formation energy, not settled: 0.78 eV with the Fermi level in mid-gap (2.61 eV at the valence-band top and −3.27 eV at the conduction-band bottom), with a chemical potential, counted from the element at 0 K, of −0.02 eV for H, in equilibrium with solid PH₃ from our own calculations, solid Rb₂HPO₃ (structure by analogy), solid RbH₂PO₄ from the Materials Project and solid RbPO₃ from the Materials Project. By these energies the crystal can't form from H₂ and O₂ at 1000 K and 1 bar (−0.71 eV for H and −1.10 eV for O), so, of the growths that its competing phases allow, the one that needs the least of those gases is taken, whether or not it is the best. Where the energy is below zero, the defect would form until it had moved the Fermi level. These energies put the crystal 4 meV per atom above its competing phases of other formulas, which is within the functional's error, so it is taken as level with them, which narrows the chemical potentials' range or fixes them.", "At a charge of 0 the defect can capture an electron from the conduction-band bottom, which frees 6.21 eV. Its luminescence isn't settled, since its levels aren't, so these numbers are only for information. The atoms then move, by 4.8 amu^½ Å in mass-weighted distance, and give 1.07 eV to phonons, so the emission peaks at 5.14 eV. Of that relaxation, 0.42 eV is the correction for the cell's size, mostly for the ions' polarisation beyond it. The motion and its forces are only those within the cell. By the forces that set off that motion, the phonons' mean energy is 101 meV, and so the Huang–Rhys factor is 11. That makes the band 0.77 eV wide at half its height in the cold, and 0.79 eV at 300 K. The two states' parabolas cross 6.2 eV up, which is the classical barrier to capture without light. Any error in HSE06's gap passes into these energies.", "At a charge of +3 and +2 at least one starting structure didn't settle, or rearranged the whole cell, and is left out. (+1/0) lies inside r²SCAN's own valence band, and is in the gap only if it really stays put while that edge moves to HSE06's."], "on_the_method": {"known_error": "This sort of defect wasn't checked systematically, but donors' levels deeper than 0.1 eV were 0.4 eV from measured ones on average, and anion vacancies' 0.6 eV; formation energies were 0.5 eV off for Schottky and Frenkel pairs, nearly all in halides, and a like calculation of neutral oxygen vacancies was 0.8 eV off."}}, "run_times": {"this_property": ["Our DFT code, r²SCAN single point (56 atoms, 12 k-points): 10 s on 16 vCPUs (AMD EPYC).", "Our DFT code, HSE06 single point with band energies (56 atoms, 12 k-points, bands at 2 k-points): 3.8 min on 32 vCPUs (AMD EPYC).", "Our DFT code, r²SCAN single point with band energies (56 atoms, 24 k-points, bands at 4 k-points): 12 s on 16 vCPUs (AMD EPYC).", "Our DFT code, r²SCAN DFPT Γ-point phonons, permittivity and Born charges with their ground state (56 atoms, 12 k-points, further k-points of its own for the field's response): 2.8 min on 16 vCPUs (AMD EPYC).", "pydefect, finite-size charge corrections, 10 runs: 2 to 3 s each on 4 vCPUs, summing to 24 s.", "Its runs, timed or not, include those on the perfect crystal, and any on an element, but not those behind its hull of competing phases."]}}